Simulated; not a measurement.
{"material": "amorphous Al₇₃Zr₁₀Si₉Li₈ oxide", "nominal_atomic_percent": {"Al": 29.03, "Li": 3.18, "O": 60.24, "Si": 3.58, "Zr": 3.98}, "how_its_cells_were_made": "The learned potential PET-MAD-S 1.6 cooled 6 melts of about 101 atoms (starting temperature 3400 to 4000 K) at 92 to 110 K/ps, with its pressure corrected to DFT's, to 45% of their starting temperature, and then to 300 K in a few ps. VASP, in r²SCAN+rVV10 without spin, then relaxed each glass's atoms and volume at 0 K. Springs kept the hot anions from pairing. So fast a quench leaves more disorder than a real glass has, and the composition may really crystallise or unmix.", "cell": "Number 1 of 6. One cell's values scatter about the glass's.", "atoms_in_the_cell": {"Al": 29, "Li": 3, "O": 61, "Si": 4, "Zr": 4}, "structure": {"method": "A learned potential's quench, last relaxed in r²SCAN+rVV10 by our DFT code.", "cubic_cell_side_angstrom": 10.477, "positions_angstrom": {"Al": [[2.86, 0.46, 1.38], [8.79, 3.28, 2.27], [6.8, 0.38, 6.12], [7.05, 7.28, 9.19], [3.76, 1.56, 4.33], [9.52, 9.23, 9.74], [0.98, 7.6, 0.84], [2.6, 1.18, 7.09], [6.43, 2.38, 4.48], [10.46, 4.67, 0.11], [9.48, 2.19, 5.96], [2.95, 8.65, 5.4], [9.11, 6.41, 2.26], [2.22, 5.83, 5.26], [0.06, 8.63, 3.58], [0.34, 10.27, 7.52], [0.59, 3.47, 8.31], [2.66, 5.74, 2.5], [6.24, 5.13, 5.49], [5.17, 9.79, 3.44], [7.43, 0.5, 1.12], [3.95, 6.63, 7.76], [1.03, 3.33, 3.77], [10.0, 0.14, 1.9], [5.04, 7.02, 4.0], [1.22, 2.51, 0.85], [1.19, 0.24, 4.68], [7.22, 4.2, 10.27], [2.46, 9.16, 9.31]], "Li": [[9.12, 1.91, 9.08], [7.93, 4.01, 7.65], [4.03, 7.91, 0.4]], "O": [[1.77, 4.32, 0.56], [6.54, 6.96, 5.1], [1.95, 1.82, 4.07], [1.06, 0.76, 1.31], [8.78, 9.9, 0.67], [5.79, 3.42, 5.77], [7.06, 5.56, 9.27], [10.3, 6.26, 0.97], [6.58, 9.82, 2.2], [3.14, 9.62, 0.35], [10.16, 10.39, 3.69], [7.34, 2.84, 9.11], [0.47, 8.64, 7.01], [6.27, 0.81, 7.71], [0.26, 0.89, 6.13], [0.59, 5.91, 6.13], [7.03, 3.18, 3.0], [6.16, 8.14, 10.47], [3.94, 4.65, 1.97], [5.19, 7.92, 2.46], [4.59, 8.69, 4.73], [3.87, 1.87, 6.12], [5.7, 5.27, 3.68], [2.5, 6.97, 1.3], [9.58, 0.09, 8.65], [0.19, 3.08, 2.23], [1.58, 8.86, 4.31], [3.63, 5.09, 8.77], [7.73, 7.3, 1.86], [2.77, 4.29, 5.75], [6.36, 7.76, 7.65], [10.15, 3.36, 4.87], [9.66, 7.17, 3.8], [1.42, 5.06, 3.63], [5.02, 5.6, 6.72], [3.33, 6.53, 3.98], [8.7, 7.03, 6.5], [8.77, 7.78, 9.1], [0.2, 8.77, 1.85], [1.96, 0.05, 8.3], [8.73, 4.17, 0.67], [8.66, 1.49, 1.91], [0.77, 8.42, 9.72], [9.6, 2.96, 7.5], [2.88, 7.18, 6.4], [0.21, 5.18, 8.84], [7.87, 1.67, 5.46], [7.53, 9.33, 5.85], [8.91, 4.9, 3.1], [5.71, 0.67, 4.62], [4.74, 2.76, 3.46], [3.75, 0.27, 2.93], [0.16, 2.83, 9.93], [2.61, 10.36, 5.81], [2.11, 2.74, 7.84], [4.74, 2.63, 8.96], [6.27, 0.93, 10.41], [3.02, 2.12, 0.73], [7.9, 4.7, 5.9], [5.83, 3.93, 0.9], [3.54, 7.89, 8.87]], "Si": [[6.13, 1.73, 9.02], [5.44, 4.01, 2.59], [6.51, 8.24, 1.55], [7.25, 7.83, 6.31]], "Zr": [[10.3, 7.0, 7.76], [3.74, 3.91, 10.45], [4.09, 3.72, 7.03], [9.44, 5.42, 5.01]]}}, "density": {"method": "The volume that VASP's r²SCAN+rVV10 gave after the learned potential's quench.", "known_error": "It was 4% from the measured density (root mean square) in 45 oxide glasses and dense films.", "g_per_cm3": 3.26}, "thermal_conductivity": {"method": "Calculated by the harmonic theory of Allen and Feldman, in r²SCAN+rVV10 without spin, by our plane-wave PAW DFT code. That relaxed the cell's atoms again at its volume, to 0.003 eV/Å, and found its force constants by perturbation theory, at 500 eV and Γ. They were interpolated to 4×4×4 wavevectors, with the long-ranged forces of the Born charges. A mode's diffusivity sums its couplings to the others by the heat flux, and we gave that sum's delta function a Gaussian's standard deviation of 1.5 meV, which is four spacings of the lower half of the modes. The modes have Bose–Einstein statistics, and the structure is frozen at every temperature. Anharmonicity, the long free paths of sound waves, any electrons' heat and a film's interfaces are left out.", "known_error": "It usually reads low, and it failed its check on films. For about 55 bulk oxide glasses at room temperature, it gave a median 0.8 of the measured value, and 0.65 to 1.1 for eight in ten. About a quarter of those were measured as diffusivities, which we multiplied by our own heat capacities. For 19 oxide and nitride films the median was 0.8 too, but that range was 0.5 to 1.6, and it predicted the changes between one laboratory's films no better than assuming none. In–Zn and In–Ga–Zn oxides read 0.45 to 0.75, and no oxide of Hf or Zr could be checked. Other temperatures are nearly unchecked, and the cold values can be much lower still, as Si₃N₄'s was at 100 K.", "at_300_k_w_per_m_k": 1.31, "along_x_y_and_z_at_300_k_w_per_m_k": [1.18, 1.44, 1.3], "by_temperature_w_per_m_k": {"100 K": 0.534, "150 K": 0.818, "200 K": 1.03, "250 K": 1.19, "300 K": 1.31, "400 K": 1.46, "500 K": 1.54, "600 K": 1.6}}, "dielectric_response": {"method": "Perturbation theory in r²SCAN+rVV10 by our DFT code, on a shifted 2×2×2 mesh, with the ions' part from the harmonic modes at Γ. One soft mode can dominate that part in a cell.", "known_error": "These weren't themselves checked against measurements. In 356 oxide cells both constants were a median 2% above those of a method in VASP, whose static constant erred by about 25% against measured oxides. That one was 1.6 to 1.8 times too high for five of nine films with much La or Zr, and only 0.4 to 0.6 of the four highest measured constants, those of Nb₂O₅, SrTa₂O₆, LaLuO₃ and a bismuth borate.", "electronic_dielectric_constant": 2.9, "static_dielectric_constant": 8.36, "mean_born_charges_e": {"Al": 2.77, "Li": 1.08, "O": -1.88, "Si": 3.29, "Zr": 4.41}}, "run_times": ["r²SCAN+rVV10 relaxation, perturbation theory with a field and Allen–Feldman sums in our DFT code (101 atoms): 376 s on 16 vCPUs (AMD EPYC)."]}